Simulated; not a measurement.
{"formula": "Rb2AuBi", "space_group": "Cmcm", "property": "phonon spectrum", "method": {"name": "harmonic phonons by finite displacements in r²SCAN+rVV10", "program": "The DFT code for the forces and phonopy 4.13 for the interpolation, with our own scripts for the force constants and sums", "known_error": "In our tests of r²SCAN on insulators without moments, the highest optical frequency at Γ, without any longitudinal shift, was typically 1.3% from the measured one (91 crystals) and the entropy at 298 K 1.2% (62), with nine in ten within about 6 and 4%, but one soft polar mode was 30% too low."}, "notes": ["The force constants are from frozen waves at 6 distinct wavevectors, on a superlattice that is at least 13 Å across.", "The LO–TO splitting is from Born charges and ε∞ found by perturbation theory with r²SCAN.", "The optical frequencies at Γ are without the shift of the longitudinal modes.", "The sums over the modes are given whether or not the crystal survives to each temperature, and leave out anharmonicity and thermal expansion.", "An instability between the calculated wavevectors could be missed, as could a weak one to a uniform strain.", "The Debye temperature is that of a Debye spectrum with the same mean frequency, and can lie far from the usual one, which rests on the sound waves.", "A negative frequency is an imaginary one.", "Wavevectors q are in the reciprocal axes of the conventional cell.", "The vibrations are calculated without spin–orbit coupling, which can shift them with such heavy atoms."], "caution": "Some of these results are doubtful; see the notes after them.", "values": {"has_imaginary_modes": false, "highest_frequency_cm-1": 155, "optical_frequencies_at_gamma_cm-1": [28, 28, 35, 45, 45, 54, 55, 58, 59, 63, 66, 71, 72, 81, 85, 86, 87, 94, 110, 135, 151], "highest_longitudinal_frequency_at_gamma_cm-1": 155, "frequencies_at_zone_boundary_cm-1": {"q = (1/2, 1/2, 1/2)": [15, 15, 30, 30, 39, 39, 48, 48, 52, 52, 58, 58, 62, 62, 67, 67, 80, 80, 91, 91, 104, 104, 144, 144], "q = (1, 0, 0)": [18, 19, 22, 25, 32, 33, 42, 50, 50, 50, 53, 58, 70, 74, 74, 77, 77, 82, 87, 91, 97, 108, 136, 150], "q = (1/2, 1/2, 0)": [20, 21, 25, 31, 35, 39, 45, 47, 53, 53, 53, 60, 64, 65, 69, 73, 74, 77, 92, 92, 96, 109, 136, 153], "q = (0, 0, 1/2)": [20, 20, 26, 26, 32, 32, 36, 36, 54, 54, 60, 60, 65, 65, 69, 69, 86, 86, 89, 89, 100, 100, 147, 147], "q = (1, 0, 1/2)": [25, 25, 30, 30, 41, 41, 43, 43, 53, 53, 56, 56, 58, 58, 76, 76, 81, 81, 89, 89, 100, 100, 146, 146]}, "dispersion_cm-1": {"(ζ, 0, 0)": {"ζ = 0": [0, 0, 0, 28, 29, 35, 45, 49, 54, 55, 58, 59, 63, 66, 72, 74, 81, 85, 87, 94, 95, 110, 135, 151], "ζ = 1/4*": [2, 6, 17, 27, 29, 39, 45, 48, 53, 56, 56, 56, 65, 67, 73, 75, 75, 82, 89, 94, 98, 110, 135, 151], "ζ = 1/2*": [10, 13, 25, 26, 30, 42, 44, 49, 52, 53, 54, 59, 66, 67, 73, 73, 76, 76, 91, 93, 100, 109, 136, 151], "ζ = 3/4*": [16, 17, 24, 26, 31, 36, 43, 50, 51, 51, 52, 58, 69, 71, 74, 74, 76, 79, 90, 92, 99, 108, 136, 150], "ζ = 1": [18, 19, 22, 25, 32, 33, 42, 50, 50, 50, 53, 58, 70, 74, 74, 77, 77, 82, 87, 91, 97, 108, 136, 150]}, "(0, ζ, 0)": {"ζ = 0": [0, 0, 0, 29, 33, 35, 45, 45, 54, 55, 58, 59, 63, 71, 72, 74, 81, 85, 86, 87, 94, 110, 135, 155], "ζ = 1/4*": [-7, 13, 22, 28, 30, 37, 41, 46, 51, 57, 60, 60, 65, 68, 68, 73, 80, 85, 85, 91, 93, 110, 136, 155], "ζ = 1/2*": [7, 22, 26, 28, 29, 37, 45, 46, 47, 53, 60, 60, 62, 69, 72, 74, 78, 84, 87, 92, 92, 109, 136, 153], "ζ = 3/4*": [16, 22, 25, 26, 30, 32, 44, 48, 49, 51, 55, 58, 69, 72, 73, 76, 77, 83, 87, 91, 94, 108, 136, 152], "ζ = 1": [18, 19, 22, 25, 32, 33, 42, 50, 50, 50, 53, 58, 70, 74, 74, 77, 77, 82, 87, 91, 97, 108, 136, 150]}, "(0, 0, ζ)": {"ζ = 0": [0, 0, 0, 28, 29, 35, 45, 47, 54, 55, 58, 63, 65, 66, 71, 72, 81, 85, 86, 87, 94, 110, 142, 151], "ζ = 1/8*": [5, 8, 11, 28, 28, 34, 44, 45, 53, 55, 59, 62, 65, 65, 70, 74, 82, 85, 86, 88, 94, 109, 143, 151], "ζ = 1/4*": [11, 16, 20, 27, 28, 34, 42, 42, 53, 56, 60, 61, 64, 65, 69, 75, 83, 87, 87, 89, 94, 107, 144, 150], "ζ = 3/8*": [16, 23, 24, 25, 29, 35, 37, 39, 53, 57, 58, 62, 63, 66, 68, 73, 85, 87, 88, 89, 96, 104, 146, 149], "ζ = 1/2": [20, 20, 26, 26, 32, 32, 36, 36, 54, 54, 60, 60, 65, 65, 69, 69, 86, 86, 89, 89, 100, 100, 147, 147]}}, "density_of_states": {"bin_width_cm-1": 10, "percent_of_modes": [0, 5, 11, 8, 10, 14, 13, 10, 6, 9, 5, 0, 0, 2, 4, 2]}, "mean_frequency_cm-1": 66, "mean_frequency_by_element_cm-1": {"Rb": 65, "Au": 60, "Bi": 73}, "debye_temperature_of_the_mean_frequency_K": 126, "widest_gap_cm-1": 25, "branch_groups": [{"branches": 22, "range_cm-1": [0, 110], "kinetic_energy_percent": {"Rb": 54, "Bi": 24, "Au": 22}}, {"branches": 2, "range_cm-1": [135, 155], "kinetic_energy_percent": {"Au": 63, "Bi": 37}}], "zero_point_energy_meV_per_atom": 12.2, "vibrational_free_energy_meV_per_atom": {"50 K": 9, "100 K": -4, "200 K": -46, "298 K": -100, "600 K": -310, "1000 K": -648}, "vibrational_entropy_J_per_K_mol_atoms": {"50 K": 16.7, "100 K": 31.2, "200 K": 47.6, "298 K": 57.4, "600 K": 74.8, "1000 K": 87.5}, "isochoric_heat_capacity_J_per_K_mol_atoms": {"50 K": 18.4, "100 K": 22.8, "200 K": 24.4, "298 K": 24.7, "600 K": 24.9, "1000 K": 24.9}, "isochoric_specific_heat_at_298_K_J_per_g_K": 0.171, "mean_on_site_force_constant_N_per_m": {"Rb": 23, "Au": 67, "Bi": 87}, "rms_displacement_along_one_axis_at_298_K_Å": null, "rms_displacement_along_one_axis_at_0_K_Å": null, "rms_displacement_by_axis_at_298_K_Å": null}, "structure": {"cell": {"a": 11.088, "b": 7.94, "c": 6.935}, "sites": [["Rb", "8g", 0.1674, 0.3164, 0.25], ["Au", "4a", 0, 0, 0], ["Bi", "4c", 0, 0.7327, 0.25]], "relaxed_in": "r²SCAN+rVV10", "starting_structure": "a calculated one, made by putting other elements into a structure from the Materials Project or the Crystallography Open Database and relaxing it with the learned potential PET-OMat"}, "ground_state": {"method": "r²SCAN+rVV10", "program": "dft", "energy_above_hull_meV_per_atom": 0, "magnetic_order": "none"}, "notes_on_the_results": {"notes": ["No mode is imaginary at the wavevectors that were calculated. Between them the interpolation dips to 6i cm⁻¹ in a few modes, which is probably its own error. Calculated directly at q = (0, 1/3, 0), where it gave 6i, the lowest mode is 8 cm⁻¹.", "The zone's boundary is listed only where a wave doubles the cell. The softest mode there has 50% of its kinetic energy on Bi, 38% on Au and 12% on Rb. Bi moves furthest.", "The displacements are unsettled and may be far off, and the sums at 50 to 200 K are less sure than the rest, since they rest on the longest waves, which the interpolation makes too soft.", "The dispersion's lines are in the reciprocal axes of the conventional cell, and run from Γ up to the wave that doubles the primitive cell. A point with * is interpolated, which is least sure for the lowest branches, and can make a real mode imaginary. At ζ = 0 the longitudinal modes have their shift for that direction. Here the interpolation may well make the lowest modes too soft.", "The remaining notes are on the crystal's structure and ground state.", "Spin–orbit coupling narrows the gap in r²SCAN+rVV10 little, if at all. In our tests on such compounds of Pb, Bi or Po, that gap was typically 20 to 30% narrower than HSE06's, which may itself be too wide."]}, "run_times": {"this_property": ["r²SCAN+rVV10 single point, 2 runs (8 atoms): 8 s (72 k-points) and 11 s (128 k-points) on 4 vCPUs (AMD EPYC).", "r²SCAN+rVV10 single point, 42 runs: from 6 s (8 atoms, 128 k-points) to 1.7 min (48 atoms, 12 k-points) on 16 vCPUs, summing to 19 min.", "r²SCAN DFPT permittivity and Born charges with their ground state (8 atoms, 72 k-points, 6×6×6 k-mesh for the density and further k-points of its own for the field's response): 91 s on 16 vCPUs (Intel Xeon).", "phonopy, phonon spectrum and thermal properties from given force constants (8 atoms): 2 s on 4 vCPUs (AMD EPYC).", "phonopy, phonon density of states from given force constants (8 atoms): 2 s on 4 vCPUs (AMD EPYC).", "phonopy, phonon dispersion from given force constants (8 atoms): 2 s on 4 vCPUs (AMD EPYC).", "Together these used 5.4 vCPU-hours."]}}